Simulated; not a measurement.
{"material": "amorphous SiO₂/largely crystalline HfO₂ with an oxide layer of 75% Pm and 25% Pb", "family": "dipole layers between amorphous silica and largely crystalline hafnia", "design": {"dopant": "Pm", "codopant": "Pb", "share": 25}, "added_cations_1e14_per_cm2": {"Pb": 1.81, "Pm": 5.44}, "method": "Learned potentials made this structure. NEP89 quenched the two films, and PET-MAD relaxed them, and then, with every mass set to 25 u, melted the middle of the stack at 5000 K, held it at 3200 K for 4.5 ps, cooled it to 1400 K in 9 ps and then to 100 K, and relaxed it. r²SCAN in our DFT code at 500 eV (PAW, Γ point, dipole correction) then relaxed it for up to 12 steps, towards 0.12 eV/Å. Atoms tagged 0 stayed where the potentials put them, and those tagged 2 moved as one body. The undoped stacks' and crystalline oxides' values were calculated beforehand in our DFT code, with the same PAW files. A threshold shift is the vacuum step of a blank, which is the same stack with a layer of HfO₂, less this stack's. The learned potential is poor for open 4f shells, so it melted La in place of Pm, and only the DFT relaxation tells the two apart. There Pm is trivalent, with its 4f electrons held in the core, so their levels are left out of the gap.", "check_against_measurements": "This method missed its check: for six elements, differences between mean shifts were 0.32 V off, where 0.25 was allowed and predicting no change gives 0.44. That supports a large change's direction, and not its size. The other quantities are unchecked. No measured shift was compared for Pb. No measured shift was compared for Pm.", "limits": "There is no silicon channel, gate metal or fixed charge, and the layer was put at the interface by hand. The potentials have no explicit long-range electrostatics. PET-MAD's energies favour large dipoles more than r²SCAN's do, so it probably exaggerates differences between layers. The slab's free faces can set its gap. The melt's height is fixed by an assumed volume for each oxide, which the added thickness mostly repeats.", "note": "This is one small glass. Its step scatters from glass to glass by 0.6 to 1.2 V, depending on the layer, so only the mean of many is a prediction. A state's shares are as our DFT code divides it among the atoms, and another division would give other shares.", "caution": "Some of these results are doubtful; see the notes after them.", "zero_of_the_shifts": "The blank only adds HfO₂ to HfO₂, which should shift nothing, yet its vacuum step lies 0.26 ± 0.05 V from that of the stack with no layer, for an unknown cause. So the zero of these shifts is unsure by about that much, and those from the blank were mostly more negative than the measured ones.", "threshold_shift_of_all_cells_V": {"mean": -0.621, "standard_error": 0.069, "cells": 128, "mean_from_the_stack_with_no_layer": -0.356}, "r2SCAN": {"vacuum_step_hafnia_less_silica_eV": -0.157, "slab_gap_eV": 3.604, "highest_filled_state_shares": {"O": 0.94, "Si": 0.0, "Hf": 0.05, "Pb": 0.0, "Pm": 0.0}, "lowest_empty_state_shares": {"O": 0.44, "Si": 0.02, "Hf": 0.07, "Pb": 0.38, "Pm": 0.09}, "threshold_shift_V": -1.258, "largest_force_left_eV_per_angstrom": 0.056, "dopants": {"Pb": {"effective_coordination_number": 2.35, "oxygen_bond_angstrom": 2.227, "share_of_its_oxygens_on_Si": 0.0, "share_of_its_oxygens_on_Hf": 0.8}, "Pm": {"effective_coordination_number": 5.74, "oxygen_bond_angstrom": 2.368, "share_of_its_oxygens_on_Si": 0.19, "share_of_its_oxygens_on_Hf": 0.74}}, "Si_O_Si_bridges": 46, "oxygens_on_one_Si": 4, "O_O_bonds": 0}, "structure_from_the_learned_potentials": {"cell_angstrom": [10.5, 10.5, 29.0], "elements": "O O O O O Si Si O Si Si Si O Si Si O O O Si O Si Si O O Si Si Si O O O O O Si O O O O O O O O Si O O O Si O O O O O O O O Si O O O Si Si O Si Si Si O Si O Si O O O O O Hf O O O Hf O Hf O O O O O O O Hf O O O Hf Hf O O O O Hf O O O O O O Hf Hf O Hf O Hf O O Hf O O Hf Hf O O Hf O Hf O Hf O Hf O Hf O O Hf O Hf O O Hf O O O O O O O Hf Hf O Pb O Pm O Pm Pm O O O Pm O O O O Pb Pm Pm O", "tags": "1010110000001111001011010011000100110011101000010101110010110100101101102112222212121122122122212121111111122221112221122112111222121212212112111111111111111111111", "positions_angstrom": [[9.911, 7.463, 10.369], [6.463, 9.793, 5.012], [8.398, 6.107, 11.985], [7.145, 3.904, 5.393], [6.139, 4.87, 12.218], [9.389, 0.781, 8.799], [5.062, 9.721, 5.85], [4.737, 3.018, 5.936], [2.286, 0.317, 5.93], [1.471, 7.931, 7.199], [6.609, 5.971, 8.285], [3.157, 4.156, 7.666], [2.123, 5.413, 11.641], [9.692, 5.998, 11.019], [1.323, 8.145, 8.786], [2.57, 4.245, 12.636], [5.326, 6.929, 7.911], [5.747, 4.28, 6.128], [2.823, 6.783, 12.065], [3.699, 2.698, 7.126], [0.42, 8.691, 9.991], [4.835, 3.392, 10.534], [3.79, 0.089, 5.294], [5.877, 3.337, 11.745], [8.681, 3.822, 5.961], [6.807, 9.943, 8.279], [10.071, 10.029, 9.608], [4.093, 8.866, 11.231], [4.597, 8.189, 5.74], [6.177, 4.528, 7.678], [0.676, 4.201, 8.305], [3.93, 2.164, 9.876], [8.748, 3.639, 7.581], [8.982, 10.395, 5.073], [0.478, 5.597, 11.96], [6.777, 5.908, 9.877], [1.889, 9.407, 6.641], [8.011, 6.479, 7.564], [9.769, 2.203, 9.498], [7.752, 0.654, 8.833], [2.142, 4.164, 8.927], [4.516, 2.015, 8.345], [7.194, 2.378, 11.424], [9.978, 0.842, 7.289], [9.97, 1.032, 5.673], [5.452, 10.163, 7.389], [8.366, 7.775, 5.25], [2.399, 2.783, 9.739], [2.732, 6.909, 6.946], [1.421, 8.969, 11.239], [0.962, 0.732, 5.065], [2.613, 8.858, 13.547], [3.77, 1.027, 10.951], [2.753, 8.399, 12.021], [9.45, 2.54, 5.314], [2.49, 1.681, 6.803], [6.258, 7.608, 11.806], [7.912, 9.303, 5.591], [5.692, 8.98, 11.091], [6.307, 9.096, 9.588], [9.066, 6.73, 6.305], [6.857, 6.148, 11.469], [4.341, 6.862, 6.601], [4.889, 5.607, 5.696], [6.708, 1.194, 12.474], [9.337, 5.275, 5.623], [9.738, 3.694, 8.851], [6.236, 10.276, 11.896], [0.046, 7.358, 6.635], [2.307, 5.332, 10.029], [9.37, 4.802, 9.978], [7.828, 9.237, 7.225], [9.614, 9.418, 22.448], [1.385, 8.293, 18.759], [6.632, 6.194, 16.82], [0.227, 0.668, 22.169], [6.946, 7.668, 23.539], [5.794, 2.418, 23.978], [4.355, 2.416, 22.459], [2.986, 9.41, 23.921], [1.713, 5.945, 19.833], [0.542, 5.919, 23.984], [9.176, 5.176, 15.423], [5.795, 5.922, 23.978], [4.089, 4.306, 18.174], [6.479, 1.015, 18.267], [6.946, 4.169, 23.544], [2.985, 5.913, 23.932], [4.037, 9.247, 20.284], [0.228, 4.167, 22.172], [9.612, 2.419, 22.451], [2.949, 7.614, 19.872], [2.949, 0.667, 21.973], [5.475, 4.166, 22.162], [2.986, 2.409, 23.937], [6.832, 2.482, 20.253], [9.613, 5.919, 22.447], [3.012, 9.738, 16.553], [0.543, 2.416, 23.988], [9.18, 4.2, 18.092], [4.035, 2.588, 20.295], [6.89, 6.15, 19.759], [1.401, 6.817, 15.784], [7.757, 4.3, 16.46], [10.352, 2.402, 18.231], [9.361, 5.912, 20.27], [10.457, 9.599, 18.288], [5.476, 7.665, 22.153], [4.357, 5.914, 22.458], [2.952, 7.654, 21.973], [8.233, 2.422, 23.916], [8.154, 7.756, 19.892], [6.044, 3.636, 15.58], [4.217, 5.873, 20.316], [1.694, 7.664, 23.558], [1.693, 4.163, 23.564], [8.202, 4.168, 21.959], [6.428, 9.502, 16.266], [5.419, 5.874, 18.448], [8.202, 0.672, 21.959], [6.943, 0.669, 23.542], [10.495, 9.425, 16.222], [5.312, 2.575, 18.808], [8.234, 9.419, 23.909], [2.828, 4.255, 19.895], [1.323, 3.562, 18.843], [7.836, 0.688, 19.825], [2.95, 4.156, 21.98], [0.544, 9.416, 23.985], [4.359, 9.415, 22.45], [9.122, 0.689, 18.259], [1.695, 0.664, 23.56], [9.117, 7.862, 18.079], [0.23, 7.669, 22.164], [8.072, 4.204, 19.884], [5.795, 9.418, 23.972], [8.234, 5.922, 23.911], [9.482, 9.442, 20.247], [8.204, 7.666, 21.957], [6.646, 4.053, 18.311], [9.39, 2.506, 20.175], [5.473, 0.668, 22.157], [2.379, 1.278, 16.47], [1.764, 8.774, 15.401], [8.281, 2.36, 16.165], [4.148, 4.557, 15.366], [1.598, 0.451, 14.75], [9.818, 1.144, 14.826], [7.634, 0.91, 13.735], [4.922, 9.646, 18.149], [0.324, 6.085, 18.074], [6.918, 9.32, 19.678], [1.197, 0.776, 18.137], [4.189, 1.516, 17.404], [2.545, 1.786, 12.893], [0.357, 2.588, 13.446], [5.406, 2.23, 12.947], [3.207, 2.598, 15.064], [4.146, 7.381, 18.19], [7.862, 7.903, 15.882], [6.251, 1.252, 15.731], [0.625, 4.578, 14.497], [0.64, 2.61, 16.32]]}, "structure_after_r2SCAN": {"cell_angstrom": [10.5, 10.5, 29.0], "elements": "O O O O O Si Si O Si Si Si O Si Si O O O Si O Si Si O O Si Si Si O O O O O Si O O O O O O O O Si O O O Si O O O O O O O O Si O O O Si Si O Si Si Si O Si O Si O O O O O Hf O O O Hf O Hf O O O O O O O Hf O O O Hf Hf O O O O Hf O O O O O O Hf Hf O Hf O Hf O O Hf O O Hf Hf O O Hf O Hf O Hf O Hf O Hf O O Hf O Hf O O Hf O O O O O O O Hf Hf O Pb O Pm O Pm Pm O O O Pm O O O O Pb Pm Pm O", "tags": "1010110000001111001011010011000100110011101000010101110010110100101101102112222212121122122122212121111111122221112221122112111222121212212112111111111111111111111", "positions_angstrom": [[9.908, 7.57, 10.333], [6.463, 9.793, 5.012], [8.423, 6.204, 11.935], [7.145, 3.904, 5.393], [6.229, 4.873, 12.191], [9.361, 0.832, 8.789], [5.062, 9.721, 5.85], [4.737, 3.018, 5.936], [2.286, 0.317, 5.93], [1.471, 7.931, 7.199], [6.609, 5.971, 8.285], [3.157, 4.156, 7.666], [2.17, 5.658, 11.507], [9.712, 6.098, 10.975], [1.325, 8.193, 8.773], [2.699, 4.549, 12.507], [5.326, 6.929, 7.911], [5.747, 4.28, 6.128], [2.841, 7.04, 11.901], [3.699, 2.698, 7.126], [0.426, 8.785, 9.963], [4.899, 3.424, 10.533], [3.79, 0.089, 5.294], [6.0, 3.344, 11.692], [8.681, 3.822, 5.961], [6.807, 9.943, 8.279], [10.039, 10.092, 9.592], [4.172, 9.026, 11.074], [4.597, 8.189, 5.74], [6.177, 4.528, 7.678], [0.676, 4.201, 8.305], [3.967, 2.214, 9.888], [8.748, 3.639, 7.581], [8.982, 10.395, 5.073], [0.538, 5.763, 11.862], [6.785, 5.921, 9.866], [1.889, 9.407, 6.641], [8.011, 6.479, 7.564], [9.754, 2.242, 9.5], [7.725, 0.697, 8.785], [2.147, 4.218, 8.921], [4.516, 2.015, 8.345], [7.279, 2.393, 11.248], [9.978, 0.842, 7.289], [9.97, 1.032, 5.673], [5.452, 10.163, 7.389], [8.366, 7.775, 5.25], [2.446, 2.886, 9.796], [2.732, 6.909, 6.946], [1.448, 9.167, 11.16], [0.962, 0.732, 5.065], [2.795, 9.132, 13.411], [3.795, 1.118, 10.993], [2.825, 8.651, 11.897], [9.45, 2.54, 5.314], [2.49, 1.681, 6.803], [6.226, 7.615, 11.797], [7.912, 9.303, 5.591], [5.77, 9.017, 11.069], [6.401, 9.063, 9.572], [9.066, 6.73, 6.305], [6.883, 6.182, 11.453], [4.341, 6.862, 6.601], [4.889, 5.607, 5.696], [6.928, 1.216, 12.364], [9.337, 5.275, 5.623], [9.732, 3.733, 8.859], [6.413, 10.286, 11.853], [0.046, 7.358, 6.635], [2.331, 5.48, 9.902], [9.386, 4.885, 9.944], [7.828, 9.237, 7.225], [9.914, 10.145, 22.017], [1.682, 8.967, 18.329], [6.938, 6.813, 16.335], [0.526, 1.395, 21.737], [7.245, 8.395, 23.108], [6.094, 3.145, 23.547], [4.654, 3.143, 22.027], [3.286, 10.136, 23.489], [2.031, 6.672, 19.478], [0.842, 6.645, 23.553], [9.428, 5.691, 14.927], [6.094, 6.648, 23.547], [4.386, 5.008, 17.717], [6.776, 1.694, 17.834], [7.246, 4.896, 23.113], [3.284, 6.64, 23.501], [4.323, 9.977, 19.85], [0.527, 4.893, 21.74], [9.911, 3.145, 22.02], [3.282, 8.332, 19.428], [3.248, 1.393, 21.542], [5.774, 4.893, 21.731], [3.285, 3.136, 23.506], [7.135, 3.174, 19.806], [9.912, 6.645, 22.016], [3.303, 10.321, 16.316], [0.842, 3.142, 23.557], [9.465, 4.857, 17.649], [4.343, 3.324, 19.855], [7.182, 6.845, 19.301], [1.629, 7.332, 15.735], [8.022, 4.897, 16.009], [10.684, 3.087, 17.928], [9.648, 6.613, 19.844], [10.726, 10.256, 17.97], [5.775, 8.391, 21.722], [4.657, 6.641, 22.026], [3.252, 8.381, 21.541], [8.533, 3.149, 23.485], [8.408, 8.447, 19.478], [6.225, 4.182, 15.284], [4.538, 6.579, 19.861], [1.994, 8.39, 23.126], [1.992, 4.89, 23.133], [8.502, 4.895, 21.528], [6.629, 10.096, 15.944], [5.724, 6.574, 17.976], [8.502, 1.399, 21.528], [7.242, 1.396, 23.11], [10.756, 10.051, 15.908], [5.605, 3.272, 18.363], [8.533, 10.146, 23.478], [3.142, 4.997, 19.462], [1.644, 4.364, 18.328], [8.117, 1.375, 19.395], [3.249, 4.883, 21.549], [0.843, 10.143, 23.554], [4.659, 10.141, 22.019], [9.419, 1.392, 17.838], [1.994, 1.391, 23.128], [9.406, 8.516, 17.702], [0.53, 8.396, 21.732], [8.355, 4.914, 19.453], [6.094, 10.145, 23.54], [8.534, 6.649, 23.48], [9.751, 10.15, 19.836], [8.504, 8.393, 21.525], [6.94, 4.747, 17.9], [9.709, 3.23, 19.784], [5.772, 1.395, 21.725], [2.652, 1.807, 16.175], [2.027, 9.245, 15.272], [8.517, 2.957, 15.661], [4.338, 5.136, 15.032], [1.881, 0.924, 14.473], [10.051, 1.558, 14.632], [7.958, 1.046, 13.559], [5.236, 10.37, 17.774], [0.572, 6.751, 17.804], [7.193, 10.02, 19.238], [1.502, 1.446, 17.877], [4.504, 2.118, 16.988], [2.602, 2.214, 12.745], [0.461, 2.935, 13.16], [5.648, 2.244, 12.938], [3.287, 3.202, 14.771], [4.522, 8.135, 17.767], [8.103, 8.573, 15.474], [6.575, 1.854, 15.418], [0.853, 4.816, 14.329], [0.818, 3.1, 15.958]]}, "notes_on_the_results": {"known_limit": "Where our DFT code holds a lanthanide's 4f shell in the core, it uses pslibrary's PAW files with an added f projector. That projector was set by agreement with VASP, so a repeat in VASP isn't wholly independent. "}, "run_times": ["melt and quench of 2 cells with the learned potential PET-MAD, 64 runs (163 atoms): 2,333 to 4,987 s each on 4 vCPUs (AMD EPYC, Intel Xeon).", "r²SCAN relaxation in our DFT code, 128 runs (163 atoms): 156 to 1,598 s each on 16 vCPUs (AMD EPYC, Intel Xeon).", "HSE06 single point in our DFT code, 4 runs (163 atoms): 1,265 to 1,348 s each on 16 vCPUs (AMD EPYC, Intel Xeon)."]}